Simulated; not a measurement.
{"material": "amorphous SiO₂/largely crystalline HfO₂ with an oxide layer of P, at 3.6×10¹⁴ cations/cm²", "family": "thinner and thicker dipole layers between amorphous silica and largely crystalline hafnia", "design": {"dopant": "P", "codopant": null, "share": 50, "cations": 4}, "added_cations_1e14_per_cm2": {"P": 3.63}, "method": "Learned potentials made this structure. NEP89 quenched the two films, and PET-MAD relaxed them, and then, with every mass set to 25 u, melted the middle of the stack at 5000 K, held it at 3200 K for 4.5 ps, cooled it to 1400 K in 9 ps and then to 100 K, and relaxed it. r²SCAN at 500 eV (PAW, Γ point, dipole correction) then relaxed it for up to 12 steps, towards 0.12 eV/Å. Atoms tagged 0 stayed where the potentials put them, and those tagged 2 moved as one body. The undoped stacks' and crystalline oxides' values were calculated beforehand in the DFT code, with the same PAW files. A threshold shift is the vacuum step of a blank, which is the same stack with a layer of HfO₂, less this stack's. In trials with P alone, at eight cations a cell, no chain of bonds joined the silica to the hafnia in 3 of 16 cells. The shift of such a cell is that of two separate faces with the oxide between them, and not of a bonded gate stack. The blank's layer has as many cations as this one. What HSE06 adds to the blank is taken from a blank with eight. No cell was tested for whether bonds still join the silica to the hafnia.", "check_against_measurements": "At this dose the method failed its check. With La, Al and Y, mean shifts from the blank were 0.165 V off, where predicting no shift gives 0.166, though the three came out in the measured order. From the stack with no layer, which wasn't the check's zero, they were 0.05 V off. The measured values were interpolated or scaled from other doses, and the other elements and quantities are unchecked at this one. No measured shift was compared for P.", "limits": "There is no silicon channel, gate metal or fixed charge, and the layer was put at the interface by hand. The potentials have no explicit long-range electrostatics. PET-MAD's energies favour large dipoles more than r²SCAN's do, so it probably exaggerates differences between layers. The slab's free faces can set its gap. The melt's height is fixed by an assumed volume for each oxide, which the added thickness mostly repeats.", "note": "This is one small glass. Its step scatters from glass to glass by 0.6 to 1.2 V, depending on the layer, so only the mean of many is a prediction. A state's shares are as the DFT code divides it among the atoms, and another division would give other shares.", "zero_of_the_shifts": "The blank only adds HfO₂ to HfO₂, which should shift nothing, yet its vacuum step lies 0.21 ± 0.05 V from that of the stack with no layer, for an unknown cause. So the zero of these shifts is unsure by about that much, and those from the blank were mostly more negative than the measured ones.", "threshold_shift_of_all_cells_V": {"mean": -0.43, "standard_error": 0.091, "cells": 123, "mean_from_the_stack_with_no_layer": -0.207}, "r2SCAN": {"vacuum_step_hafnia_less_silica_eV": -1.828, "slab_gap_eV": 4.423, "highest_filled_state_shares": {"Si": 0.0, "O": 0.94, "Hf": 0.05, "P": 0.01}, "lowest_empty_state_shares": {"Si": 0.0, "O": 0.41, "Hf": 0.59, "P": 0.0}, "threshold_shift_V": 0.647, "largest_force_left_eV_per_angstrom": 0.106, "dopants": {"P": {"effective_coordination_number": 3.96, "oxygen_bond_angstrom": 1.537, "share_of_its_oxygens_on_Si": 0.06, "share_of_its_oxygens_on_Hf": 0.94}}, "Si_O_Si_bridges": 46, "oxygens_on_one_Si": 4, "O_O_bonds": 0}, "structure_from_the_learned_potentials": {"cell_angstrom": [10.5, 10.5, 28.0], "elements": "Si O O O O O O O O O Si Si O Si O O O O O Si O O Si Si Si O O Si O O O O O Si Si Si Si O O O Si O Si O O Si O Si O O O O O O O Si Si O O Si O Si Si O O Si O O O O O Si Hf Hf O Hf Hf O O O Hf O Hf O O O O O O O O O O O Hf Hf O O O O O O O O O O O Hf O O O Hf O Hf Hf O Hf O O Hf O Hf Hf O O Hf O O Hf O O Hf Hf O Hf O O O Hf O Hf O O Hf P P O P O O P O O O O O O O", "tags": "01001000000011111010000110011010001111010101011010101011001001100001111011121212221222222221112211222112122112121211121212221112211121211112122111111111111111", "positions_angstrom": [[1.001, 0.464, 6.008], [0.74, 9.103, 9.792], [0.733, 9.462, 5.381], [10.414, 1.648, 5.666], [2.681, 8.675, 11.502], [9.079, 9.995, 8.345], [3.467, 5.588, 7.22], [7.79, 6.24, 5.019], [2.524, 7.428, 5.394], [0.857, 7.606, 7.332], [3.625, 1.691, 6.471], [9.263, 5.832, 5.602], [9.677, 2.062, 12.186], [4.072, 9.438, 11.302], [4.723, 2.956, 12.302], [6.953, 4.284, 12.024], [7.271, 6.732, 11.398], [1.061, 4.887, 7.569], [0.532, 9.962, 12.414], [0.24, 6.236, 7.962], [2.949, 3.075, 6.958], [9.174, 3.035, 7.699], [0.988, 7.881, 5.73], [7.839, 5.253, 11.091], [1.761, 3.738, 10.613], [4.939, 6.402, 5.071], [7.831, 2.153, 5.641], [9.733, 2.202, 10.593], [0.129, 6.312, 9.549], [4.55, 7.909, 7.152], [4.77, 1.783, 9.963], [6.599, 3.22, 7.699], [0.977, 0.293, 7.613], [2.572, 4.368, 7.832], [5.866, 3.749, 13.059], [0.09, 10.284, 8.885], [0.229, 6.017, 11.144], [7.397, 9.054, 10.204], [10.41, 6.859, 5.01], [5.31, 8.493, 11.784], [3.802, 6.824, 6.186], [8.245, 2.38, 9.935], [9.294, 2.764, 6.075], [7.766, 4.8, 9.514], [5.089, 1.95, 5.803], [6.39, 7.884, 10.734], [2.768, 4.135, 9.399], [7.906, 3.385, 8.676], [0.26, 3.386, 10.122], [3.947, 0.714, 7.705], [3.995, 0.39, 12.037], [9.305, 6.053, 7.226], [10.461, 0.929, 9.972], [6.349, 5.993, 7.181], [1.519, 5.079, 11.503], [3.98, 1.88, 11.393], [7.565, 9.588, 8.675], [6.233, 4.165, 5.245], [0.401, 7.449, 11.843], [6.339, 5.727, 5.575], [6.504, 0.295, 8.449], [4.951, 0.524, 8.939], [1.067, 8.851, 11.381], [2.498, 0.951, 5.56], [7.126, 8.416, 7.656], [6.422, 2.822, 6.112], [9.533, 4.225, 5.35], [9.367, 5.281, 11.615], [5.644, 7.191, 9.466], [2.456, 2.442, 11.286], [4.402, 9.722, 9.73], [5.906, 7.376, 7.887], [1.74, 3.096, 18.815], [7.01, 5.082, 17.536], [8.982, 9.071, 16.82], [8.854, 7.014, 22.562], [5.164, 8.269, 18.839], [1.851, 8.268, 20.977], [3.676, 9.54, 19.433], [1.854, 0.294, 21.172], [3.603, 9.68, 21.461], [5.353, 8.268, 20.979], [7.419, 1.889, 15.577], [0.106, 5.864, 22.985], [3.603, 3.058, 22.932], [8.854, 5.542, 21.176], [0.104, 8.304, 22.934], [5.352, 3.018, 20.976], [7.099, 3.056, 22.932], [7.103, 8.307, 22.937], [3.605, 0.617, 22.986], [2.876, 2.043, 17.695], [3.703, 4.122, 19.272], [6.553, 2.827, 14.157], [3.604, 4.429, 21.461], [0.104, 9.679, 21.464], [4.057, 6.435, 15.72], [10.409, 4.339, 19.3], [0.104, 3.056, 22.93], [7.102, 0.617, 22.99], [1.854, 3.019, 20.976], [7.085, 8.974, 19.193], [6.732, 2.87, 17.183], [3.604, 5.867, 22.988], [0.39, 7.356, 18.267], [8.853, 8.269, 20.979], [5.355, 0.293, 21.172], [10.499, 0.92, 13.587], [5.638, 6.308, 18.298], [5.352, 5.543, 21.172], [8.49, 6.397, 18.018], [7.103, 9.679, 21.466], [5.138, 0.743, 17.89], [1.855, 7.014, 22.559], [5.756, 2.332, 18.951], [8.852, 1.052, 17.064], [3.683, 5.517, 17.75], [8.852, 0.292, 21.176], [6.636, 5.861, 15.606], [5.354, 1.764, 22.559], [3.254, 7.247, 18.541], [8.853, 1.765, 22.561], [5.353, 7.014, 22.562], [7.102, 5.868, 22.986], [3.942, 0.388, 15.656], [2.091, 0.995, 16.186], [2.008, 9.813, 17.227], [0.104, 0.617, 22.986], [1.855, 1.766, 22.559], [0.225, 1.777, 19.101], [1.658, 1.581, 14.265], [10.412, 5.584, 17.716], [7.102, 4.43, 21.461], [5.066, 8.972, 16.941], [0.104, 4.43, 21.46], [1.813, 4.873, 17.639], [7.098, 4.077, 19.311], [10.453, 4.99, 15.66], [8.956, 8.345, 18.779], [1.856, 5.544, 21.169], [1.853, 8.769, 18.786], [3.6, 8.308, 22.931], [8.853, 3.018, 20.977], [8.955, 2.472, 18.938], [5.165, 5.471, 15.35], [10.085, 3.536, 15.932], [6.352, 0.244, 15.777], [9.307, 10.382, 16.144], [5.054, 4.946, 13.894], [4.948, 4.372, 16.473], [5.077, 10.453, 16.57], [9.342, 2.756, 14.86], [7.329, 1.403, 19.447], [10.479, 9.524, 19.38], [0.246, 0.017, 15.656], [8.625, 0.214, 14.763], [0.696, 2.723, 16.579], [9.04, 3.806, 17.153]]}, "structure_after_r2SCAN": {"cell_angstrom": [10.5, 10.5, 28.0], "elements": "Si O O O O O O O O O Si Si O Si O O O O O Si O O Si Si Si O O Si O O O O O Si Si Si Si O O O Si O Si O O Si O Si O O O O O O O Si Si O O Si O Si Si O O Si O O O O O Si Hf Hf O Hf Hf O O O Hf O Hf O O O O O O O O O O O Hf Hf O O O O O O O O O O O Hf O O O Hf O Hf Hf O Hf O O Hf O Hf Hf O O Hf O O Hf O O Hf Hf O Hf O O O Hf O Hf O O Hf P P O P O O P O O O O O O O", "tags": "01001000000011111010000110011010001111010101011010101011001001100001111011121212221222222221112211222112122112121211121212221112211121211112122111111111111111", "positions_angstrom": [[1.001, 0.464, 6.008], [0.743, 9.088, 9.776], [0.733, 9.462, 5.381], [10.414, 1.648, 5.666], [2.716, 8.577, 11.423], [9.079, 9.995, 8.345], [3.467, 5.588, 7.22], [7.79, 6.24, 5.019], [2.524, 7.428, 5.394], [0.857, 7.606, 7.332], [3.625, 1.691, 6.471], [9.263, 5.832, 5.602], [9.842, 2.062, 12.191], [4.089, 9.383, 11.27], [4.816, 2.807, 12.416], [6.953, 4.21, 11.845], [7.314, 6.716, 11.391], [1.061, 4.887, 7.569], [0.664, 9.945, 12.387], [0.24, 6.236, 7.962], [2.949, 3.075, 6.958], [9.174, 3.035, 7.699], [0.988, 7.881, 5.73], [7.87, 5.245, 11.029], [1.811, 3.736, 10.609], [4.939, 6.402, 5.071], [7.831, 2.153, 5.641], [9.789, 2.212, 10.591], [0.135, 6.309, 9.55], [4.55, 7.909, 7.152], [4.788, 1.756, 9.993], [6.599, 3.22, 7.699], [0.977, 0.293, 7.613], [2.572, 4.368, 7.832], [6.014, 3.667, 13.0], [0.091, 10.275, 8.879], [0.244, 5.995, 11.138], [7.409, 9.045, 10.201], [10.41, 6.859, 5.01], [5.334, 8.467, 11.778], [3.802, 6.824, 6.186], [8.286, 2.416, 9.964], [9.294, 2.764, 6.075], [7.812, 4.832, 9.448], [5.089, 1.95, 5.803], [6.418, 7.863, 10.731], [2.809, 4.14, 9.397], [7.906, 3.385, 8.676], [0.327, 3.369, 10.084], [3.947, 0.714, 7.705], [3.968, 0.321, 12.02], [9.305, 6.053, 7.226], [10.469, 0.918, 9.965], [6.349, 5.993, 7.181], [1.538, 5.065, 11.506], [4.017, 1.832, 11.435], [7.565, 9.588, 8.675], [6.233, 4.165, 5.245], [0.405, 7.43, 11.842], [6.339, 5.727, 5.575], [6.504, 0.295, 8.449], [4.952, 0.517, 8.939], [1.109, 8.803, 11.346], [2.498, 0.951, 5.56], [7.126, 8.416, 7.656], [6.422, 2.822, 6.112], [9.533, 4.225, 5.35], [9.386, 5.242, 11.596], [5.664, 7.174, 9.467], [2.52, 2.468, 11.321], [4.424, 9.696, 9.708], [5.906, 7.376, 7.887], [2.245, 3.03, 18.812], [7.633, 5.143, 17.553], [9.348, 9.171, 16.846], [9.407, 6.963, 22.557], [5.702, 8.246, 18.825], [2.403, 8.218, 20.972], [4.227, 9.52, 19.415], [2.406, 0.243, 21.167], [4.156, 9.63, 21.456], [5.906, 8.218, 20.974], [7.819, 2.042, 15.51], [0.659, 5.814, 22.98], [4.156, 3.007, 22.927], [9.406, 5.491, 21.17], [0.656, 8.253, 22.929], [5.904, 2.967, 20.971], [7.652, 3.006, 22.926], [7.655, 8.256, 22.932], [4.157, 0.566, 22.981], [3.235, 1.91, 17.666], [4.32, 4.001, 19.223], [6.858, 2.817, 14.056], [4.156, 4.378, 21.456], [0.656, 9.628, 21.458], [4.634, 6.449, 15.794], [10.938, 4.317, 19.296], [0.656, 3.005, 22.925], [7.655, 0.566, 22.985], [2.406, 2.968, 20.971], [7.626, 8.95, 19.224], [7.145, 3.029, 17.122], [4.157, 5.816, 22.983], [0.935, 7.356, 18.264], [9.405, 8.218, 20.974], [5.908, 0.242, 21.166], [10.794, 0.947, 13.544], [6.171, 6.267, 18.261], [5.905, 5.492, 21.167], [9.066, 6.444, 18.011], [7.655, 9.628, 21.46], [5.552, 0.869, 17.875], [2.407, 6.963, 22.554], [6.233, 2.431, 18.91], [9.27, 1.167, 17.027], [4.213, 5.476, 17.74], [9.405, 0.242, 21.171], [7.006, 5.472, 15.616], [5.906, 1.713, 22.554], [3.795, 7.234, 18.507], [9.406, 1.714, 22.556], [5.905, 6.963, 22.556], [7.654, 5.817, 22.98], [4.391, 0.372, 15.642], [2.504, 0.935, 16.094], [2.479, 9.726, 17.123], [0.656, 0.566, 22.981], [2.407, 1.715, 22.554], [0.713, 1.753, 19.085], [2.013, 1.512, 14.178], [10.993, 5.581, 17.719], [7.654, 4.379, 21.456], [5.624, 9.067, 16.987], [0.657, 4.379, 21.455], [2.352, 4.832, 17.687], [7.669, 4.098, 19.301], [10.969, 5.032, 15.655], [9.504, 8.368, 18.764], [2.409, 5.493, 21.164], [2.404, 8.772, 18.74], [4.152, 8.257, 22.926], [9.405, 2.967, 20.972], [9.453, 2.478, 18.925], [5.488, 5.28, 15.334], [10.556, 3.586, 15.901], [6.798, 0.39, 15.795], [9.681, 10.467, 16.138], [5.322, 4.934, 13.832], [4.994, 4.146, 16.276], [5.538, 10.54, 16.581], [9.745, 2.878, 14.826], [7.805, 1.456, 19.391], [11.032, 9.515, 19.373], [0.62, 0.019, 15.647], [9.001, 0.3, 14.755], [1.148, 2.727, 16.492], [9.548, 3.861, 17.153]]}, "run_times": ["melt and quench of 2 cells with the learned potential PET-MAD, 64 runs (158 atoms): 2,179 to 6,415 s each on 4 vCPUs (AMD EPYC, Intel Xeon).", "r²SCAN relaxation, 128 runs (158 atoms): 103 to 735 s each on 16 vCPUs (AMD EPYC, Intel Xeon).", "HSE06 single point, 4 runs (158 atoms): 361 to 470 s each on 16 vCPUs (AMD EPYC)."]}